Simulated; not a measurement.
{"formula": "CuZn", "space_group": "Pm-3m", "property": "relaxed structure and ground state", "method": {"name": "PBE+D3", "program": "dft", "in_general": "The crystal is relaxed with density functional theory in a plane-wave PAW code, using PBE+D3, with spin. That is PBE, a GGA functional, with the D3(BJ) correction for dispersion forces. DFT starts from a learned potential's guess (PET-MAD or PET-OMat) where that lies near the starting structure, and from the starting structure too where the guess goes far. A few collinear magnetic orders are tried wherever a moment survives, and the relaxation keeps the starting symmetry unless such an order lowers it. All this is at 0 K, for perfectly ordered crystals, without zero-point energy, spin–orbit coupling or a Hubbard U."}, "values": {"volume_Å3_per_atom": 12.33, "density_g_per_cm3": 8.68, "formation_energy_eV_per_atom": -0.096, "band_gap_eV": 0.0, "magnetic_order": "none"}, "structure": {"cell": {"a": 2.91}, "sites": [["Cu", "1a", 0, 0, 0], ["Zn", "1b", 0.5, 0.5, 0.5]], "relaxed_in": "PBE+D3", "starting_structure": "a measured one from the Crystallography Open Database", "before_relaxation": {"space_group": "Pm-3m", "cell": {"a": 2.945}, "sites": [["Cu", "1a", 0, 0, 0], ["Zn", "1b", 0.5, 0.5, 0.5]]}}, "measured": ["Measured at an unlisted temperature: a = 2.945 Å (Wyckoff, Crystal Structures, volume 1, 1963; COD 9008814). The relaxed volume is 3.5% smaller."], "notes_on_the_results": {"notes": ["Relaxed CuZn: space group Pm-3m, 2 atoms in the primitive cell, 12.33 Å³ per atom, 8.68 g/cm³", "Neighbours: Cu has 8 Zn at 2.52 Å and 6 Cu at 2.91 Å. Zn has 8 Cu at 2.52 Å and 6 Zn at 2.91 Å.", "Formation energy: −0.096 eV per atom, from fcc Cu (space group Fm-3m) and hcp Zn (space group P6_3/mmc).", "Magnetism: no moments. No lower state came from starting with parallel spins.", "Band gap (PBE+D3): none, so it is a metal. The density of states at the Fermi level, averaged over about 0.1 eV, is 0.24 per eV per atom."]}, "run_times": {"this_calculation": ["PBE+D3 single point, 4 runs (2 atoms): from 1 s (2,000 k-points, light settings) to 4 s (2,000 k-points, spin-polarised, light settings) on 4 vCPUs, summing to 9 s.", "PBE+D3 relaxation, 2 runs (2 atoms, 4 steps): 4 s (3,456 k-points) and 17 s (8,788 k-points) on 4 vCPUs.", "PBE+D3 single point with band energies (2 atoms, 2,048 k-points, bands at 288 k-points): 4 s on 4 vCPUs (Intel Xeon).", "s-dftd3, D3 dispersion energies at several volumes (2 atoms): 1 s on 4 vCPUs (Intel Xeon).", "Together these used 2.3 vCPU-minutes."]}}